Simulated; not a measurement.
{"formula": "Mn3Sn", "space_group": "P6_3/mmc", "property": "shifts of the vibrations at Γ with pressure", "method": {"name": "harmonic modes at Γ, from force constants by displacements in r²SCAN, in cells with 2% less and more volume, with the shape and atoms relaxed, in the same magnetic order", "program": "The DFT code, with our own scripts for the modes and their slopes", "known_error": "In our only test on a metal, Sb, the slope was nearly twice the measured one, while in 14 insulators without moments, half of 62 measured slopes, all under 10 cm⁻¹ per GPa, were met within 0.4."}, "notes": ["A Grüneisen parameter is −d ln ν/d ln V, and a slope is that times the frequency over the bulk modulus, both at zero pressure and 0 K.", "In our tests, two codes' Grüneisen parameters differed by up to 0.15 for lines above 170 cm⁻¹, and mostly by up to 0.4 for those from 90 to 150, and none under 90 was compared. For a line near 90 cm⁻¹ that pressure softens fast, they were −5.9 and −4.4.", "The magnetic order lowers the symmetry, and so splits some lines. Their means are given.", "The k-points can move a metal's low modes far: in our tests a denser mesh raised one by half in one metal, and made a large imaginary one real in another.", "The values leave out spin–orbit coupling.", "The remaining notes are on the crystal's structure and ground state.", "A real form can lie above another if it is made at high pressure or temperature. DFT can also misrank two forms, as r²SCAN puts rutile above anatase, and hcp Co above bcc.", "r²SCAN can give a metal moments that are too large, or that the real one lacks, and can choose the wrong order.", "r²SCAN's large moments on Mn made several metals' volumes over 5% too large in our tests."], "caution": "Some of these results are doubtful; see the notes after them.", "structure": {"cell": {"a": 5.743, "c": 4.621}, "sites": [["Mn", "6h", 0.8381, 0.6762, 0.25], ["Sn", "2c", "1/3", "2/3", 0.25]], "relaxed_in": "r²SCAN", "starting_structure": "a measured one from the Crystallography Open Database"}, "values": {"highest_mode_slope_cm-1_per_GPa": 5.1, "highest_mode_gruneisen_parameter": 1.7, "least_gruneisen_parameter_of_modes_from_50_cm-1": 0.8, "modes": [{"frequency_cm-1": 103, "symmetry": "E2g", "allowed_in": "Raman", "gruneisen_parameter": 0.8, "slope_cm-1_per_GPa": 1.1, "kinetic_energy_and_motion": "Sn 65%, Mn 35%"}, {"frequency_cm-1": 118, "symmetry": "E2g", "allowed_in": "Raman", "gruneisen_parameter": 1.1, "slope_cm-1_per_GPa": 1.7, "kinetic_energy_and_motion": "Mn 93%"}, {"frequency_cm-1": 141, "symmetry": "E1g", "allowed_in": "Raman", "gruneisen_parameter": 1.7, "slope_cm-1_per_GPa": 3.1, "kinetic_energy_and_motion": "Mn 100%"}, {"frequency_cm-1": 158, "symmetry": "E1u", "allowed_in": "infrared", "gruneisen_parameter": 1.5, "slope_cm-1_per_GPa": 3.1, "kinetic_energy_and_motion": "Mn 57%, Sn 43%"}, {"frequency_cm-1": 168, "symmetry": "A2u", "allowed_in": "infrared", "gruneisen_parameter": 1.7, "slope_cm-1_per_GPa": 3.7, "kinetic_energy_and_motion": "Sn 58%, Mn 42%"}, {"frequency_cm-1": 200, "symmetry": "E1u", "allowed_in": "infrared", "gruneisen_parameter": 1.99, "slope_cm-1_per_GPa": 5.2, "kinetic_energy_and_motion": "Mn 85%, Sn 15%"}, {"frequency_cm-1": 203, "symmetry": "B2u", "allowed_in": "neither Raman nor infrared", "gruneisen_parameter": 1.72, "slope_cm-1_per_GPa": 4.6, "kinetic_energy_and_motion": "Mn 100%"}, {"frequency_cm-1": 209, "symmetry": "A1g", "allowed_in": "Raman", "gruneisen_parameter": 1.65, "slope_cm-1_per_GPa": 4.5, "kinetic_energy_and_motion": "Mn 100%"}, {"frequency_cm-1": 211, "symmetry": "E2g", "allowed_in": "Raman", "gruneisen_parameter": 2.0, "slope_cm-1_per_GPa": 5.5, "kinetic_energy_and_motion": "Mn 72%, Sn 28%"}, {"frequency_cm-1": 229, "symmetry": "B1g", "allowed_in": "neither Raman nor infrared", "gruneisen_parameter": 1.7, "slope_cm-1_per_GPa": 5.1, "kinetic_energy_and_motion": "Mn 85%, Sn 15%"}], "other_modes_as_cm-1_and_gruneisen_parameter": [[114, 1.2], [136, 2.0], [182, 1.74], [196, 1.55]], "bulk_modulus_GPa": 76, "percent_change_of_axes_for_1_percent_of_volume": {"a": 0.36, "c": 0.29}}, "measured": ["Measured: bulk modulus 64.5 GPa (hexagonal kagome, antiferromagnetic, single crystal, 300 K, resonant ultrasound spectroscopy)."], "ground_state": {"method": "r²SCAN", "program": "dft", "energy_above_hull_meV_per_atom": 17, "magnetic_order": "antiferromagnetic"}, "notes_on_the_results": {"notes": ["If it's really a metal, free electrons largely hide the infrared lines.", "A separate calculation of its harmonic spectrum, by frozen waves, found no imaginary mode at its own wavevectors.", "The remaining notes are on the crystal's structure and ground state.", "The crystal lies 17 meV per atom above another structure of this formula, one built by analogy with a form of Ni₃Sn, in space group Pm-3m.", "A non-collinear magnetic order, of which none was calculated, is likely to be lower.", "In its magnetic order, a distortion strains the crystal by up to 0.4% and shifts atoms by up to 0.04 Å, which is averaged out in the structure that is given."]}, "run_times": {"this_property": ["r²SCAN relaxation in a fixed cell, 8 runs (16 atoms, 336 k-points, spin-polarised): from 1.8 min (1 step) to 7.5 min (4 steps) on 16 vCPUs, summing to 42 min.", "r²SCAN finite-difference Γ-point phonons with their ground state, 3 runs (16 atoms, 336 k-points, spin-polarised): 66 to 99 min each on 16 vCPUs, summing to 4.4 h.", "Together these used 81 vCPU-hours."]}}